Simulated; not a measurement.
{"formula": "BaSr2In2O6", "space_group": "I4mm", "property": "relaxed structure and formation energy", "method": {"name": "r²SCAN", "program": "dft", "known_error": "On oxides and halides in our tests, it missed measured formation enthalpies by 0.07 eV per atom and volumes by 1% on average. Its competing phases and elements may have used any of our builds. Put on one zero, their energies agreed within 0.13 meV per atom in nine of ten, but about one magnetic run in fifty ended in another state."}, "notes": ["A learned potential took the relaxation's first steps, and DFT finished it. No distortion of lower symmetry was looked for, except any that an order of spins or orbitals brings, so the crystal may be unstable against one.", "The hull is built from a list of measured and predicted phases of these elements, in the same method. Most of those were relaxed by a learned potential and then loosely by DFT, which in a few left the potential's cell as it was.", "A label such as Sr1 counts that element's sites, in the structure's order.", "The formation energy is relative to bcc Ba, fcc Sr (ferromagnetic in r²SCAN, unlike the real metal; the moments lower that metal by about 8 meV per Sr atom), tetragonal In and O₂ molecules.", "Our list of phases has no other structure of this formula, so none was compared.", "The relaxed crystal is itself among the listed phases, one from the Materials Project.", "The gap of an oxide of Zn, Cd, In or tetravalent Sn in r²SCAN is often half the real one."], "structure": {"cell": {"a": 4.143, "c": 20.713}, "sites": [["Ba", "2a", 0, 0, 0], ["Sr", "2a", 0, 0, 0.1837], ["Sr", "2a", 0, 0, 0.3643], ["In", "2a", 0, 0, 0.5843], ["In", "2a", 0, 0, 0.7811], ["O", "2a", 0, 0, 0.4827], ["O", "2a", 0, 0, 0.8807], ["O", "4b", 0, 0.5, 0.1057], ["O", "4b", 0, 0.5, 0.2637]], "relaxed_in": "r²SCAN", "before_relaxation": {"source": "a calculated one from the Materials Project", "space_group": "I4mm", "cell": {"a": 4.191, "c": 21.018}, "sites": [["Ba", "2a", 0, 0, 0], ["Sr", "2a", 0, 0, 0.1836], ["Sr", "2a", 0, 0, 0.3647], ["In", "2a", 0, 0, 0.5839], ["In", "2a", 0, 0, 0.7809], ["O", "2a", 0, 0, 0.4821], ["O", "2a", 0, 0, 0.8802], ["O", "4b", 0, 0.5, 0.1055], ["O", "4b", 0, 0.5, 0.2621]]}}, "values": {"formation_energy_eV_per_atom": -2.432, "energy_above_hull_meV_per_atom": 46, "cohesive_energy_eV_per_atom": 4.93, "band_gap_eV": 1.41, "gap_is_direct": false, "least_direct_gap_eV": 2.16, "density_g_per_cm3": 5.96, "volume_Å3_per_atom": 16.16, "magnetic_order": "none", "dimensions_of_bonding": 3, "is_polar": true, "nearest_neighbours_Å": {"In–O": 2.06, "Sr–O": 2.45, "Ba–O": 2.47}, "neighbours": {"Ba": "9 O (1 at 2.47, 4 at 2.95 and 4 at 3.01 Å)", "Sr1": "8 O (4 at 2.63 and 4 at 2.65 Å) [SrO₈ cube]", "Sr2": "9 O (1 at 2.45, 4 at 2.94 and 4 at 2.95 Å)", "In1 and In2": "5 O at 2.06 to 2.12 Å [InO₅ square pyramid]", "O1": "1 In at 2.10 Å, 1 Sr at 2.45 Å and 4 Ba at 2.95 Å", "O2": "1 In at 2.06 Å, 1 Ba at 2.47 Å and 4 Sr at 2.95 Å", "O3": "2 In at 2.12 Å (156° apart), 2 Sr at 2.63 Å and 2 Ba at 3.01 Å", "O4": "2 In at 2.10 Å (160° apart) and 4 Sr (2 at 2.65 and 2 at 2.94 Å)"}, "shortest_distances_of_other_pairs_Å": {"Sr–In": 3.4, "Ba–In": 3.41, "Sr–Sr": 3.74, "Ba–Sr": 3.81}, "lowest_mixture_of_other_formulas": [{"formula": "Ba2SrIn2O6", "space_group": "I4/mmm", "share_of_atoms": 0.5, "formation_energy_eV_per_atom": -2.446, "structure_is_from": "OQMD"}, {"formula": "SrIn2O4", "space_group": "Pnma", "share_of_atoms": 0.318, "formation_energy_eV_per_atom": -2.242, "structure_is_from": "the Materials Project"}, {"formula": "SrO", "space_group": "Fm-3m", "share_of_atoms": 0.182, "formation_energy_eV_per_atom": -2.976, "structure_is_from": "the Materials Project"}], "energy_above_that_mixture_meV_per_atom": 46}, "notes_on_the_results": {"notes": ["Through its 9 O, Ba shares faces with 4 Ba, 1 Sr and 4 In, edges with 4 Sr, and corners with 4 Ba, 4 Sr and 1 In. Through its 8 O, Sr1 shares faces with 1 Ba and 1 Sr, edges with 4 Sr and 8 In, and corners with 4 Ba and 4 Sr. Through its 9 O, Sr2 shares faces with 5 Sr and 4 In, edges with 4 Ba, and corners with 8 Sr and 1 In. Through its 5 O, In1 shares faces with 4 Ba, edges with 4 Sr, and corners with 1 Sr and 4 In (In–O–In 156°). Through its 5 O, In2 shares faces with 4 Sr, edges with 4 Sr, and corners with 1 Ba and 4 In (In–O–In 160°).", "No moments survive from a start with parallel spins.", "The band gap is indirect, from the zone-boundary point k = (0.5, 0.5, 0) to Γ. The least direct gap lies at Γ. Here k is in the reciprocal axes of the conventional cell."]}, "run_times": {"relaxation_and_ground_state": ["The learned potential PET-MAD, first guess at the structure, which DFT may not use (11 atoms): 18 s on 4 vCPUs (AMD EPYC).", "r²SCAN single point, 2 runs (11 atoms): 17 s (64 k-points, spin-polarised) and 17 s (243 k-points) on 4 vCPUs (AMD EPYC).", "r²SCAN relaxation (11 atoms, 64 k-points, 4 steps): 16 s on 4 vCPUs (AMD EPYC).", "r²SCAN single point with band energies, 2 runs (11 atoms, 64 k-points): 13 s (bands at 14 k-points) and 18 s (bands at 52 k-points) on 4 vCPUs (AMD EPYC).", "Together these used 6.6 vCPU-minutes."]}}